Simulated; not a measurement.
{"formula": "ZnIn2Se2S2", "space_group": "P1", "property": "point defect", "of": {"defect": "In on Zn's site"}, "method": {"name": "r²SCAN+rVV10 supercell at one k-point, searched from several starting structures in PBEsol, corrected for its size, and set against HSE06's band edges", "program": "VASP 6.6.1, with our DFT code for the band edges and the permittivity, and pydefect 0.10.1 for the correction"}, "notes": ["Charges from +1 to −3 were calculated, in a supercell of 49 atoms whose images lie 10.5 Å apart. There, at one mean-value k-point, away from Γ, VASP relaxed 20 defect structures with PBEsol, and then, with r²SCAN+rVV10, the best at each charge that the defect held. A relaxation stops, often at its first step in the second functional, once it is predicted to gain under 4 meV more in the first or 8 meV in the second, and that gain is counted. One that runs out of steps may have up to 50 meV left. The size correction (after Kumagai and Oba) uses a static permittivity of 9.3 to 10.2 by axis.", "Only the nearest neighbours are listed, so longer bonds may be left out.", "The remaining notes are on the crystal's structure and ground state.", "The gap in r²SCAN+rVV10 is typically 20 to 30% too narrow, by our tests."], "caution": "Some of these results are doubtful; see the notes after them.", "values": {"host_band_gap_eV": 2.18, "stable_charges": [1, 0], "transition_levels": [{"charges": "+1/0", "above_valence_band_eV": 2.15, "below_conduction_band_eV": 0.03, "kind": "shallow donor"}], "formation_energy_with_fermi_level_at_valence_band_top_eV": {"+1": -1.38, "0": 0.77, "-1": 3.47}, "formation_energy_with_fermi_level_in_mid_gap_eV": -0.29, "growth_for_these_energies": {"favours_the_defect": "most", "chemical_potentials_from_elements_at_0_K_eV": {"In": -0.58, "Zn": -1.08}, "in_equilibrium_with": ["the phases into which the crystal would decompose, in its place", "solid ZnIn₂Se₄ from the Materials Project", "solid InSe from the Materials Project", "solid In₂Se₃ from the Materials Project"]}, "opposite_growth": {"chemical_potentials_from_elements_at_0_K_eV": {"In": -1.7, "Zn": -1.77}, "in_equilibrium_with": ["the phases into which the crystal would decompose, in its place", "elemental Se", "solid ZnIn₂S₄ from the Materials Project", "solid ZnIn₂Se₄ from the Materials Project", "solid ZnS from the Materials Project"], "adds_to_formation_energy_eV": 0.43}}, "structure": {"cell": {"a": 5.554, "b": 5.603, "c": 6.878, "alpha": 113.34, "beta": 113.83, "gamma": 89.97}, "sites": [["Zn", "1a", 0, 0, 0], ["In", "1a", 0.5019, 0.4864, 0.0034], ["In", "1a", 0.7421, 0.2404, 0.5018], ["Se", "1a", 0.1322, 0.6447, 0.7328], ["Se", "1a", 0.9236, 0.8591, 0.2698], ["S", "1a", 0.3499, 0.3689, 0.2528], ["S", "1a", 0.6189, 0.0925, 0.7507]], "relaxed_in": "r²SCAN+rVV10", "starting_structure": "a calculated one from the Open Quantum Materials Database"}, "ground_state": {"method": "r²SCAN+rVV10", "program": "our DFT code", "energy_above_hull_meV_per_atom": 18, "magnetic_order": "none"}, "notes_on_the_results": {"notes": ["Aligned by the mean electrostatic potential, HSE06's valence-band top lies 0.31 eV below r²SCAN+rVV10's, and its conduction-band bottom 0.21 eV above r²SCAN+rVV10's, whose gap is 1.67 eV with the supercell's settings. Unless it is said below, a deep level stays put while those edges move, so its depth changes by that edge's shift.", "The level (+1/0) is shallow: no deeper state of its electron was found by a search that began in PBEsol, and a hydrogen-like model with a calculated band mass of 0.19 free-electron masses binds it by roughly 0.028 eV. No negative state was found to be stable in the gap (though the crossing (+1/−1) lies only 0.24 eV inside the conduction band).", "At a charge of +1, it has 2 S at 2.48 Å and 2 Se at 2.58 Å, where Zn had 2 S at 2.34 Å and 2 Se at 2.46 Å.", "At a charge of −1 it or the atoms near it can rearrange, but the best such structure that was found misses being stable by 0.52 eV where it comes nearest: it has 2 S at 2.62 to 2.82 Å, 2 Se at 2.76 to 2.89 Å and 1 In at 2.89 Å, where Zn had 2 S at 2.34 Å and 2 Se at 2.46 Å, and lies 0.8 Å off the site, and one S atom has moved 0.7 Å away from the defect's site.", "These energies put the crystal 18 meV per atom above its competing phases of other formulas, which is within the functional's error, so it is taken as level with them, which narrows the chemical potentials' range or fixes them.", "With the Fermi level at the valence-band top, the formation energy is 6.50 eV at a charge of −2 and 9.34 eV at −3. By these runs those charges are never stable, and in a larger cell the defect may not keep them.", "With the Fermi level less than 1.38 eV above the valence-band top its energy is below zero, so it would form until it had pushed the Fermi level back."], "on_the_method": {"known_error": "This sort of defect wasn't checked systematically, but donors' levels deeper than 0.1 eV were 0.4 eV from measured ones on average, and anion vacancies' 0.6 eV; formation energies were 0.5 eV off for Schottky and Frenkel pairs, nearly all in halides, and a like calculation of neutral oxygen vacancies was 0.8 eV off."}}, "run_times": {"this_property": ["Our DFT code, r²SCAN single point (7 atoms, 4×4×4 k-mesh): 13 s on 4 vCPUs (AMD EPYC).", "Our DFT code, r²SCAN single point (7 atoms, 294 k-points): 16 s on 16 vCPUs (AMD EPYC).", "Our DFT code, r²SCAN single point with band energies (7 atoms, 4×4×4 k-mesh, bands at 202 k-points): 14 s on 16 vCPUs (AMD EPYC).", "Our DFT code, r²SCAN single point with band energies (7 atoms, 4×4×4 k-mesh, bands at 7 k-points): 12 s on 4 vCPUs (AMD EPYC).", "Our DFT code, HSE06 single point (7 atoms, 4×4×4 k-mesh): 50 s on 16 vCPUs (AMD EPYC).", "Our DFT code, r²SCAN single point with band energies (7 atoms, 150 k-points, bands at 4 k-points): 27 s on 4 vCPUs (Intel Xeon).", "Our DFT code, r²SCAN DFPT Γ-point phonons, permittivity and Born charges with their ground state (7 atoms, 96 k-points, 294-point k-mesh for the density and further k-points of its own for the field's response): 85 s on 16 vCPUs (AMD EPYC).", "pydefect, finite-size charge corrections, 29 runs: 2 to 4 s each on 4 vCPUs, summing to 73 s.", "Its runs, timed or not, include those on the perfect crystal, and any on an element, but not those behind its hull of competing phases."]}}